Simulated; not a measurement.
{"formula": "Sn4O(PO4)2", "space_group": "P2_1/c", "property": "vacancy", "of": {"defect": "P vacancy", "charge": 0}, "method": {"name": "r²SCAN supercell, relaxed in a fixed cell", "program": "dft", "known_error": "In 25 pure metals the vacancy's energy was 0.3 eV from the measured one on average and up to 1.1 eV off, and five vacancies other than O's in compounds with a gap were 0.2 to 1.1 eV too low; no alloy or metallic compound was checked, and of magnetic compounds only two oxides, whose O vacancies were 0.3 and 0.9 eV too high."}, "notes": ["Only the neutral defect was calculated, though in a crystal with a gap a charged one may cost less.", "An element's sites are numbered in the order in which the structure lists them.", "The values leave out spin–orbit coupling.", "The remaining notes are on the crystal's structure and ground state.", "The gap in r²SCAN is typically 20 to 30% too narrow, by our tests."], "values": {"formation_energy_with_its_atom_put_in_its_element_eV": null, "element_as": null, "change_of_net_moment_muB": null}, "structure": {"cell": {"a": 7.432, "b": 9.544, "c": 14.729, "beta": 110.93}, "sites": [["Sn", "4e", 0.1021, 0.178, 0.3992], ["Sn", "4e", 0.166, 0.1228, 0.6712], ["Sn", "4e", 0.3455, 0.0222, 0.1187], ["Sn", "4e", 0.3566, 0.6647, 0.9048], ["P", "4e", 0.0718, 0.5735, 0.3375], ["P", "4e", 0.4044, 0.6611, 0.146], ["O", "4e", 0.02, 0.188, 0.2429], ["O", "4e", 0.0832, 0.5159, 0.6447], ["O", "4e", 0.1151, 0.5402, 0.8846], ["O", "4e", 0.1876, 0.6578, 0.4289], ["O", "4e", 0.1934, 0.6101, 0.1239], ["O", "4e", 0.206, 0.0225, 0.8063], ["O", "4e", 0.4214, 0.6831, 0.6697], ["O", "4e", 0.4639, 0.0749, 0.269], ["O", "4e", 0.4638, 0.6265, 0.0582]], "relaxed_in": "r²SCAN", "starting_structure": "a calculated one from the Materials Project"}, "ground_state": {"method": "r²SCAN", "program": "dft", "energy_above_hull_meV_per_atom": 2, "magnetic_order": "none"}, "notes_on_the_results": {"notes": ["Its energy isn't settled. Of the 89 atoms over 5.0 Å away, it moves 5 by more than the 0.5 Å that is allowed. The largest such move is Sn's 1.41 Å, so the supercell may be too small for it, or the crystal unstable. In a supercell of 120 atoms that repeats every 12.1 Å, the calculation gave 7.09 eV for the vacancy on P2, against black P (space group Cmce; measured enthalpies usually start from red P or else from white P, which lies higher). The cell's net moment changed by 1.00 μB. A lone vacancy's energy in this crystal may be very different, so nothing here counts as a value. A learned potential (PET-OMat) gave DFT its first guess. Ten further starting structures for DFT, on one of the sites, had a new bond or two between the vacancy's anions, or one anion moved into the empty site. Those gave no clearly lower form."]}, "run_times": {"this_property": ["The learned potential PET-OMat, relaxations of a supercell with a vacancy (119 atoms, 2 defect positions): 6.2 min on 16 vCPUs (AMD EPYC).", "r²SCAN relaxation in a fixed cell, 31 runs (3 k-points): from 56 s (119 atoms, 9 steps) to 2.7 min (119 atoms, spin-polarised, 13 steps) on 16 vCPUs (AMD EPYC), summing to 52 min.", "r²SCAN single point, 34 runs: from 18 s (60 atoms, 16 k-points) to 1.7 min (119 atoms, 8 k-points, spin-polarised) on 16 vCPUs (AMD EPYC), summing to 27 min.", "r²SCAN single point (60 atoms, 6 k-points): 26 s on 4 vCPUs (AMD EPYC).", "Together these used 23 vCPU-hours.", "Its runs, timed or not, include those on the perfect crystal, but not any shared ones behind its element's energy."]}}